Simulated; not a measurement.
{"formula": "BaLaAuTe3", "space_group": "Cmcm", "property": "spin–orbit splittings at the band edges", "method": {"name": "r²SCAN with spin–orbit coupling", "program": "dft", "known_error": "In our tests on 11 semiconductors with no atom heavier than tellurium, r²SCAN's split-off energies were typically 5% under the measured ones (in Carrier and Wei, arXiv:cond-mat/0403409), while its gaps are usually too narrow, and its spin splittings have had only one test against measurement (Sakano et al., arXiv:1205.3005)."}, "notes": ["The bands, and so the gap, were made self-consistent with spin–orbit coupling, with no atom moved.", "The crystal has an inversion, which with time reversal keeps every level twofold, so no band's spins are split.", "Coordinates of k are in the reciprocal axes of the conventional cell.", "The remaining notes are on the crystal's structure and ground state.", "Without spin–orbit coupling, a narrow gap in r²SCAN+rVV10 of a compound of Sb, Te, Hg or Tl can be too wide as well as too narrow.", "With spin–orbit coupling a gap in r²SCAN+rVV10 is usually too narrow, so it needn't be nearer the real one than the gap without."], "structure": {"cell": {"a": 4.558, "b": 15.025, "c": 11.762}, "sites": [["Ba", "4c", 0, 0.2461, 0.25], ["La", "4a", 0, 0, 0], ["Au", "4c", 0, 0.5333, 0.25], ["Te", "4c", 0, 0.92, 0.25], ["Te", "8f", 0, 0.3553, 0.5614]], "relaxed_in": "r²SCAN+rVV10", "starting_structure": "a calculated one from the Alexandria database"}, "values": {"r²SCAN_gap_without_the_coupling_eV": 1.15, "r²SCAN_gap_with_the_coupling_eV": 0.99, "valence_top_at": "Γ", "conduction_bottom_at": "near k = (0, 0.83, 0)", "valence_spin_splitting_meV": 0, "valence_spin_splitting_coefficient_α_eV_Å": 0, "conduction_spin_splitting_meV": 0, "conduction_spin_splitting_coefficient_α_eV_Å": 0}, "ground_state": {"method": "r²SCAN+rVV10", "program": "dft", "energy_above_hull_meV_per_atom": 0, "magnetic_order": "none"}, "notes_on_the_results": {"notes": ["Without the coupling, the valence edge at Γ has three levels within 206 meV. With it, the second pair of levels there lies 128 meV lower than the first, and the third 602 meV lower. The closest fit to one threefold level has a split-off energy of 519 meV. That doesn't count as a value, since without the coupling another level lies 668 meV lower, and the coupling here may be strong enough to mingle the two.", "Without the coupling, the conduction edge isn't a threefold level that lies clear of the other bands, so it gets no split-off energy."]}, "run_times": {"this_property": ["r²SCAN single point, 2 runs (12 atoms): 12 s (24 k-points) and 24 s (96 k-points) on 4 vCPUs (AMD EPYC).", "r²SCAN single point with band energies (12 atoms, 24 k-points, bands at 49 k-points): 12 s on 16 vCPUs (AMD EPYC).", "r²SCAN single point with band energies, 2 runs (12 atoms, 24 k-points): 14 s (bands at 7 k-points) and 20 s (bands at 15 k-points) on 4 vCPUs (AMD EPYC).", "r²SCAN+SOC single point with band energies (12 atoms, 24 k-points, with a search for the band edges over many further k-points): 23 s on 16 vCPUs (AMD EPYC).", "Together these used 14 vCPU-minutes."]}}